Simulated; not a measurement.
{"formula": "BaTi4O9", "space_group": "Pmmn", "property": "point defect", "of": {"defect": "Ti vacancy", "site": ["Ti", "4e", 0.25, 0.538, 0.695]}, "method": {"name": "r²SCAN supercell at one k-point, searched from several starting structures in PBEsol, corrected for its size, and set against HSE06's band edges, with the energies of the states that are stable or nearly so from a larger supercell of 224 atoms", "program": "VASP 6.6.1, with our DFT code for the band edges and the permittivity, and pydefect 0.10.1 for the correction", "known_error": "This sort of defect wasn't checked systematically, but donors' levels deeper than 0.1 eV were 0.4 eV from measured ones on average, and anion vacancies' 0.6 eV; formation energies were 0.5 eV off for Schottky and Frenkel pairs, nearly all in halides, and a like calculation of neutral oxygen vacancies was 0.8 eV off; those tests had no larger supercell."}, "notes": ["At a charge of −2 or above, the vacancy's holes can bond the anions around it in many ways. So further starting structures brought those anions together, or moved one towards the empty site. The most promising new structures, if any, were also relaxed in r²SCAN, and count where it finds them clearly lower. A still lower one isn't ruled out.", "The remaining notes are on the crystal's structure and ground state.", "In a wide-gap oxide of Ti, V, Nb, Ta, Mo or W, the gap in r²SCAN is typically 0 to 15% below the measured edge of absorption, by our tests."], "caution": "Some of these results are doubtful; see the notes after them.", "structure": {"origin_choice": 2, "cell": {"a": 3.786, "b": 14.571, "c": 6.323}, "sites": [["Ba", "2a", 0.25, 0.25, 0.2118], ["Ti", "4e", 0.25, 0.538, 0.695], ["Ti", "4e", 0.25, 0.6284, 0.248], ["O", "2b", 0.25, 0.75, 0.1604], ["O", "4e", 0.25, 0.0104, 0.3485], ["O", "4e", 0.25, 0.0994, 0.7593], ["O", "4e", 0.25, 0.5956, 0.938], ["O", "4e", 0.25, 0.6511, 0.5431]], "relaxed_in": "r²SCAN", "starting_structure": "a calculated one from the Materials Project"}, "values": {"host_band_gap_eV": 4.43, "stable_charges": null, "transition_levels": [{"charges": "+2/+1", "above_valence_band_eV": 0.51, "below_conduction_band_eV": 3.93}, {"charges": "+1/0", "above_valence_band_eV": 1.24, "below_conduction_band_eV": 3.2}, {"charges": "0/-1", "above_valence_band_eV": 1.83, "below_conduction_band_eV": 2.6}, {"charges": "-1/-2", "above_valence_band_eV": null, "below_conduction_band_eV": null}, {"charges": "-2/-4", "above_valence_band_eV": null, "below_conduction_band_eV": null}], "formation_energy_with_fermi_level_at_valence_band_top_eV": {"+2": 2.69, "+1": 3.2, "0": 4.43, "-1": 6.27, "-2": null, "-3": 10.87, "-4": 12.48}, "formation_energy_with_fermi_level_in_mid_gap_eV": null, "growth_for_these_energies": {"favours_the_defect": "most", "chemical_potentials_from_elements_at_0_K_eV": {"Ti": -7.79}, "in_equilibrium_with": ["the phases into which the crystal would decompose, in its place", "O₂ gas at 1000 K and 1 bar", "solid Ba₂Ti₉O₂₀ from the Materials Project", "solid Ba₄Ti₁₃O₃₀ from the Materials Project"]}, "opposite_growth": {"chemical_potentials_from_elements_at_0_K_eV": {"Ti": -2.41}, "in_equilibrium_with": ["the phases into which the crystal would decompose, in its place", "solid Ba₂Ti₉O₂₀ from the Materials Project", "solid Ba₄Ti₁₃O₃₀ from the Materials Project", "solid Ba₃Ti₂₀O₄₀ from the Materials Project"], "adds_to_formation_energy_eV": 5.39}, "unpaired_electrons": {"+2": 0, "+1": 1, "0": 2, "-1": 1, "-2": 0, "-4": 0}}, "ground_state": {"method": "r²SCAN", "program": "our DFT code", "energy_above_hull_meV_per_atom": 9, "magnetic_order": "none"}, "notes_on_the_results": {"notes": ["Charges from +2 to −4 were calculated, in a supercell of 112 atoms whose images lie 9.9 Å apart. There, at one mean-value k-point, away from Γ, VASP relaxed 127 defect structures with PBEsol, and then, with r²SCAN, the best at each charge that the defect held. A relaxation stops, often at its first step in the second functional, once it is predicted to gain under 4 meV more in the first or 8 meV in the second, and that gain is counted. One that runs out of steps may have up to 50 meV left. The size correction (after Kumagai and Oba) uses a static permittivity of 37 to 57 by axis. Each of two sites of Ti had its own search through the charges. The numbers here are for the site Ti1, on which the defect costs least in r²SCAN, to within 0.1 eV, in mid-gap.", "Aligned by the mean electrostatic potential, HSE06's valence-band top lies 0.67 eV below r²SCAN's, and its conduction-band bottom 0.55 eV above r²SCAN's, whose gap is 3.21 eV with the supercell's settings. Unless it is said below, a deep level stays put while those edges move, so its depth changes by that edge's shift.", "With r²SCAN, VASP also relaxed the states that are stable or nearly so in a larger supercell, of 224 atoms whose images lie 14.7 Å apart, and corrected them likewise. That changed their energies by −0.12 eV at +2, −0.05 eV at +1, −0.07 eV at 0, −0.01 eV at −1, +0.11 eV at −2, +0.15 eV at −3 and +0.14 eV at −4. The results include those changes, while the structures, the relaxation that follows a capture and any other state's energy are the first cell's. Counting from the valence-band top, the first cell alone gave (+2/+1) at 0.44 eV; (+1/0) at 1.25 eV; (0/−1) at 1.77 eV; (−1/−4) at 2.02 eV. Not all of that is settled. A still larger cell might move the formation energy by up to as much again, either way.", "At a charge of −4, its 5 nearest O (at first 1.75 to 2.04 Å away) move by 0.1 to 0.5 Å outwards. At a charge of −1, with one unpaired electron and 92% of the atoms' spin on two O, one O atom nearby moves 1.6 Å, and then has 1 O at 1.32 Å. At a charge of 0, with two unpaired electrons and 88% of the atoms' spin on two O, one O atom nearby moves 1.2 Å towards the site, and then has 1 O at 1.25 Å. At a charge of +1, with one unpaired electron and 77% of the atoms' spin on two O, one O atom nearby moves 1.5 Å, and then has 2 O at 1.34 to 1.40 Å. At a charge of +2, one O atom nearby moves 2.7 Å, into the empty site, and then has 2 O at 1.30 to 1.34 Å.", "At a charge of −2 it or the atoms near it can rearrange, but the best such structure that was found misses being stable by 0.21 eV where it comes nearest: one O atom nearby moves 1.5 Å away from the site, and then has 1 O at 1.47 Å.", "These energies put the crystal 9 meV per atom above its competing phases of other formulas, which is within the functional's error, so it is taken as level with them, which narrows the chemical potentials' range or fixes them.", "The following capture's numbers are only for information, and aren't settled, since the energy of one of its two charges isn't. At a charge of −2 the defect can capture a hole from the valence-band top, which frees 2.28 eV. Its luminescence isn't settled, since with the atoms held the charge of −1 didn't stay on the defect, so these numbers are only for information. The atoms then rearrange, by 12.5 amu^½ Å in mass-weighted distance, and give 1.55 eV to phonons, so the emission peaks at 0.72 eV. Of that relaxation, 0.19 eV is the correction for the cell's size, mostly for the ions' polarisation beyond it. The motion and its forces are only those within the cell. An atom moves by 1.5 Å or more, so that distance is too long if a like site lies nearer. By the forces that set off that motion, the phonons' mean energy is 16 meV, and so the Huang–Rhys factor is 97. That makes the band 0.37 eV wide at half its height in the cold, and 0.68 eV at 300 K. The two states' parabolas cross 0.08 eV up, which is the classical barrier to capture without light. Any error in HSE06's gap passes into these energies. This capture is at the level (−1/−2), 2.28 eV above the valence-band top and 2.16 eV below the conduction-band bottom. That isn't among the levels above, since the state at a charge of −2 misses being stable by 0.21 eV where it comes nearest. In that state, one O atom nearby moves 1.5 Å away from the site, and then has 1 O at 1.47 Å.", "The levels on the other site are only for information, and are from r²SCAN's energies in the first supercell, counted from HSE06's valence-band top. On Ti2 it costs 0.96 eV more in mid-gap, and has (+3/+1) at 1.40 eV; (+1/0) at 1.48 eV; (0/−2) at 1.85 eV; (−2/−4) at 1.89 eV.", "The closed shell at a charge of −2 came out unstable beside a stable open one, from whose structure it wasn't started. So a lower form or spin of it may have been missed, and its energy and levels aren't settled. That charge may be the lowest in mid-gap, so the energy there isn't settled.", "These numbers aren't settled, and are only for information. The charges that came out stable are +2, +1, 0, −1 and −4. With the Fermi level at the valence-band top, the formation energy came out at 8.54 eV at a charge of −2. Counted from the valence-band top, the runs put the level (−1/−4) at 2.07 eV. In mid-gap the formation energy came out at 3.61 eV.", "O₂ is taken as no richer than at 1000 K and 1 bar, and all else is at 0 K. With the Fermi level less than 1.31 eV below the conduction-band bottom its energy is below zero, so it would form until it had pushed the Fermi level back.", "The level (+2/+1) lies inside r²SCAN's own valence band, and would leave the gap if it moved with that edge to HSE06's. By this method, the last hole at a charge of +2 is bound hardly more deeply, if at all, than one that traps itself in the perfect crystal, which gains 0.71 eV with its self-interaction avoided. So it may belong or pass to the host, and that charge may not be stable. Each charge's spin was chosen at a k-point that splits degenerate levels, and in PBEsol unless another came close there, so a higher one may be the true one. Only the nearest neighbours are listed, so longer bonds may be left out. An element's sites are numbered in the order in which the structure lists them. In such a compound of Ti, HSE06's gap may be too wide as well as too narrow, and the levels' depths err with it. The edges' error also passes into the formation energies of charged states, and of those with a shallow or localised carrier."]}, "run_times": {"this_property": ["Our DFT code, r²SCAN single point (28 atoms, 24 k-points): 21 s on 4 vCPUs (AMD EPYC).", "Our DFT code, HSE06 single point with band energies (28 atoms, 18 k-points, bands at 8 k-points): 3.5 min on 16 vCPUs (AMD EPYC).", "Our DFT code, r²SCAN single point with band energies (28 atoms, 64 k-points, bands at 4 k-points): 36 s on 4 vCPUs (AMD EPYC).", "Our DFT code, r²SCAN DFPT Γ-point phonons, permittivity and Born charges with their ground state (28 atoms, 24 k-points, further k-points of its own for the field's response): 1.8 min on 16 vCPUs (Intel Xeon).", "pydefect, finite-size charge corrections, 122 runs: 2 to 4 s each on 4 vCPUs, summing to 5.5 min.", "Its runs, timed or not, include those on the perfect crystal, and any on an element, but not those behind its hull of competing phases."]}}